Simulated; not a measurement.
{"formula": "YScRu4", "space_group": "F-43m", "property": "magnetic ground state among collinear orders", "method": {"name": "r²SCAN", "program": "dft", "known_error": "On metals with no moment on V to Ni or in an f shell in our tests, it told rightly whether a magnet has a net moment or is an antiferromagnet in 4 of 7, gave moments to 7 of 18 that have no magnetic order, and made weak magnets' moments several times too large. Its competing phases and elements may have used any of our builds. Put on one zero, their energies agreed within 0.13 meV per atom in nine of ten, but about one magnetic run in fifty ended in another state."}, "notes": ["The moments are spins alone, and a site's is that within a sphere whose radius is about 0.4 of its atom's shortest bond."], "caution": "Some of these results are doubtful; see the notes after them.", "structure": {"cell": {"a": 7.407}, "sites": [["Y", "4a", 0, 0, 0], ["Sc", "4c", 0.25, 0.25, 0.25], ["Ru", "16e", 0.6246, 0.6246, 0.6246]], "relaxed_in": "r²SCAN", "starting_structure": "a calculated one from the Alexandria database"}, "values": {"magnetic_order": "ferromagnetic", "kind_of_order_is_decided_in_this_method": false, "net_moment_μB_per_formula_unit": 0.62, "magnetisation_T": 0.071, "site_moments_μB": {"Y": -0.04, "Sc": -0.08, "Ru": 0.2}, "spin_polarisation_at_fermi_level_percent": -42, "list_of_orders": [{"order": "parallel spins", "energy_meV_per_magnetic_atom": 0}, {"order": "spins opposed in half of the Ru–Ru pairs at 4.54 Å (0.2 μB on only 3/4 of the Ru)", "energy_meV_per_magnetic_atom": 2.4}, {"order": "no moments", "energy_meV_per_magnetic_atom": 3.3}]}, "ground_state": {"method": "r²SCAN", "program": "dft", "energy_above_hull_meV_per_atom": 48}, "notes_on_the_results": {"notes": ["By their coarse meshes of k-points, the list's energies can be several meV off.", "The polarisation is averaged over about 0.1 eV, and is negative since it favours the minority spin.", "The magnetic order is undecided, since the lowest states are too close to rank with confidence. One of them has opposed spins and no net moment, and the values are for another. DFT often gives a metal weak moments that the real one lacks, so this one's may not be real.", "This is the lowest state found from eight collinear starts. The list's distances and energies, per Ru, are from rougher runs with fewer k-points, on the structure relaxed from parallel spins. With the full k-points, and relaxed only where that promised a gain, the best other state lies 2.2 meV per Ru higher."]}}